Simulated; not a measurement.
{"formula": "Sr3SeS2", "space_group": "P-3m1", "property": "band gap under pressure", "method": {"name": "r²SCAN+rVV10, from cells of slightly less and more volume with the shape and atoms relaxed, at 0 K", "program": "dft", "known_error": "In our tests of r²SCAN on nine mostly stiff crystals without moments, the gap's dE/d ln V was on average 1.0 eV from the measured one and its dE/dP 7 meV per GPa, though a soft crystal's error per GPa can be many times that."}, "notes": ["The remaining notes are on the crystal's structure and ground state.", "The gap in r²SCAN+rVV10 is typically 20 to 30% too narrow, by our tests."], "structure": {"cell": {"a": 4.306, "c": 10.556}, "sites": [["Sr", "1a", 0, 0, 0], ["Sr", "2d", "1/3", "2/3", 0.3259], ["Se", "1b", 0, 0, 0.5], ["S", "2d", "1/3", "2/3", 0.837]], "relaxed_in": "r²SCAN+rVV10", "starting_structure": "a calculated one from the Open Quantum Materials Database"}, "values": {"gap_slope_with_pressure_meV_per_GPa": -41.7, "gap_slope_with_log_volume_eV": 2.16, "least_direct_gap_slope_with_log_volume_eV": 1.86, "hydrostatic_bulk_modulus_GPa": 51.7}, "ground_state": {"method": "r²SCAN+rVV10", "program": "dft", "energy_above_hull_meV_per_atom": 5, "band_gap_eV": 2.66, "magnetic_order": "none"}, "notes_on_the_results": {"notes": ["With 2% less and more volume (steps of 0.02 in ln V), and the shape and atoms relaxed, the pressure changes by +1.08 and −0.99 GPa, which is a bulk modulus of 51.7 GPa. Each 1% of volume changes a by 0.34% and c by 0.33%.", "The r²SCAN+rVV10 gap changes by −45 meV when squeezed and by +41 meV when stretched, so dE/d ln V is 2.16 eV and dE/dP is −41.7 meV per GPa.", "The least direct gap changes by −39 meV when squeezed and by +35 meV when stretched, so its dE/d ln V is 1.86 eV and its dE/dP is −36.0 meV per GPa."]}, "run_times": {"this_property": ["r²SCAN+rVV10 relaxation in a fixed cell, 5 runs (6 atoms, 243 k-points): from 4 s to 8 s (both of those: 2 steps) on 16 vCPUs (AMD EPYC), summing to 31 s.", "r²SCAN+rVV10 single point with band energies, 3 runs (6 atoms, 81 k-points, bands at 34 k-points): 7 to 9 s each on 4 vCPUs (AMD EPYC), summing to 24 s.", "Together these used 9.9 vCPU-minutes."]}}